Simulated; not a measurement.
{"formula": "MnRhSbO6", "space_group": "C2/c", "property": "magnetic ground state among collinear orders", "method": {"name": "r²SCAN+U (U = 1.7 eV on Mn)", "program": "dft", "known_error": "On oxides and halides with a U in our tests, it told rightly whether a magnet has a net moment or is an antiferromagnet in 158 of 184, missed measured ordered moments by 0.3 μB on average, and gave an order to 10 of 11 that really have none. Its competing phases and elements may have used any of our builds. Put on one zero, their energies agreed within 0.13 meV per atom in nine of ten, but about one magnetic run in fifty ended in another state."}, "notes": ["The moments are spins alone, and a site's is that within a sphere whose radius is about 0.4 of its atom's shortest bond. That holds only a third to three quarters of a 4d or 5d ion's spin.", "A label such as O1 counts that element's sites, in the structure's order.", "The values with spin–orbit coupling rest on a further run, with no atom moved and the spins started along c. All the others leave it out.", "The polarisation is averaged over about 0.1 eV.", "The magnetic orders were compared without spin–orbit coupling, which is strong on Rh, and can change which is lowest.", "With a U, an order of the d orbitals can distort a crystal far more than it really does."], "caution": "Some of these results are doubtful; see the notes after them.", "values": {"magnetic_order": "ferrimagnetic", "kind_of_order_is_decided_in_this_method": true, "net_moment_μB_per_formula_unit": 3.0, "magnetisation_T": 0.36, "site_moments_μB": {"Mn": 3.53, "Rh": -0.44, "O1": -0.09, "O2": -0.09, "O3": -0.08}, "spin_polarisation_at_fermi_level_percent": 100, "whole_band_gap_of_the_insulating_spin_eV": 2.48, "with_spin_orbit": {"sizes_of_spin_moments_μB": {"Mn": 3.53, "Rh": 0.43}, "net_spin_moment_μB_per_formula_unit": 3.01}, "without_it_on_the_same_k_points": {"sizes_of_spin_moments_μB": {"Mn": 3.53, "Rh": 0.44}, "net_spin_moment_μB_per_formula_unit": 3.0}, "list_of_orders_from_another_structure_or_filling": [{"order": "parallel spins on Mn with Rh opposed", "energy_meV_per_magnetic_atom": 0}, {"order": "spins opposed in none of the Mn–Mn pairs at 4.35 Å and 1/3 at 5.09 Å (0.2 to 0.5 μB on Rh)", "energy_meV_per_magnetic_atom": 72}, {"order": "spins opposed in none of the Mn–Mn pairs at 4.35 Å and 2/3 at 5.09 Å (0.3 μB on Rh)", "energy_meV_per_magnetic_atom": 117}, {"order": "spins opposed in all of the Mn–Mn pairs at 4.35 Å and 2/3 at 5.09 Å (0.3 μB on Rh)", "energy_meV_per_magnetic_atom": 127}]}, "structure": {"cell": {"a": 5.192, "b": 8.691, "c": 8.707, "beta": 93.17}, "sites": [["Mn", "4a", 0, 0, 0], ["Rh", "4e", 0, 0.3314, 0.25], ["Sb", "4e", 0, 0.6656, 0.25], ["O", "8f", 0.1454, 0.4968, 0.1293], ["O", "8f", 0.163, 0.167, 0.1263], ["O", "8f", 0.1647, 0.1719, 0.6273]], "relaxed_in": "r²SCAN+U (U = 1.7 eV on Mn)", "starting_structure": "a calculated one from the Alexandria database"}, "ground_state": {"method": "r²SCAN+U", "program": "dft", "energy_above_hull_meV_per_atom": 131}, "notes_on_the_results": {"notes": ["By their coarse meshes of k-points, the list's energies can be several meV off.", "The runs in the list of orders had another structure, spin state or filling of the orbitals than the ground state, so their energies don't measure the coupling of its spins.", "This is the lowest state found from 14 collinear starts. The list's distances and energies, per Mn, are from rougher runs with fewer k-points, on the structure to which parallel spins first relaxed. With the two compared states relaxed and with the full k-points, the best other state whose large spins aren't parallel lies 28 meV per Mn higher. The best other state turns over less often than the simplest orders do, as with two layers up and two down, or unevenly, as with one spin in four. The list leaves out further states.", "Parallel spins gain 36 meV per Mn on leaving the crystal's symmetry, under which the electrons share a degenerate level's orbitals equally. That comes from filling some of those orbitals rather than others, together with the distortion, and mostly from the filling if the atoms hardly move.", "The electrons with a U may settle in several states, and this is the lowest that a search found in this cell. The orbitals with a U have less symmetry than the starting structure, and the atoms were free to follow.", "It is a half-metal, with its gap in the minority spin.", "The crystal comes out as a metal with its U, which suits insulators: a U favours moments, and an order of charges or orbitals that would open a gap can be missed.", "r²SCAN+U can leave a compound of trivalent Mn without a gap, and in another magnetic order, where the real one is an insulating antiferromagnet.", "The search for its ground state included starts in which octahedra of Mn had been given a Jahn–Teller distortion. Other distortions weren't searched for, so the crystal may be unstable against one.", "Only some of the orders were run again on the ground state's own structure, so another may lie closer.", "Its competing phases had fewer starts in their searches, so one with Mn may have a lower state too, which would raise the energy above the hull."]}}